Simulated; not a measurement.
{"formula": "La8Ru2C", "space_group": "C2/m", "property": "Mössbauer parameters", "of": {"nucleus": "99Ru"}, "method": {"name": "r²SCAN", "program": "dft", "known_error": "These runs use the DFT code's usual PAW data, as the ground state did."}, "notes": ["The parameters are for atoms at rest. Velocities are for the γ ray of 89.4 keV. The coupling is eQVzz, for the excited level's tabulated quadrupole moment Q of +231 mb (Stone, IAEA, INDC(NDS)-0833, 2021).", "The hyperfine field rests on the calculated magnetic order, leaves out its orbital and dipolar parts, which can be as large, and isn't given as a value. In our tests on two oxides, with parallel spins, it was 0.9 and 2.9 times the measured one.", "The isomer shift is against Ru metal, from the density at the nucleus by a straight line that is fitted to the measured shifts of 11 sites. Four of those are complex ions, which we calculated in salts of our own choice. We haven't compared this nucleus's calculated couplings with measured ones.", "The gradients are those of the magnetic state, whose order, uneven filling of the orbitals or slight distortion can give a site a gradient or an asymmetry that the structure's symmetry forbids."], "caution": "The crystal's structure or ground state is in some doubt; see the notes after the results.", "structure": {"cell": {"a": 19.327, "b": 3.877, "c": 9.06, "beta": 91.41}, "sites": [["La", "4i", 0.1009, 0, 0.5382], ["La", "4i", 0.1358, 0, 0.9554], ["La", "4i", 0.2728, 0, 0.6685], ["La", "4i", 0.4838, 0, 0.8045], ["Ru", "4i", 0.3469, 0, 0.2849], ["C", "2a", 0, 0, 0]], "relaxed_in": "r²SCAN", "starting_structure": "a calculated one from the Alexandria database"}, "values": {"sites": {"Ru": {"isomer_shift_mm_per_s": 0.17, "quadrupole_coupling_mm_per_s": -0.74, "Vzz_1e21_V_per_m2": -9.6, "asymmetry": 0.19, "Vzz_axis": "at 90° to its shortest bond (to La)", "contact_hyperfine_field_T": null}}}, "ground_state": {"method": "r²SCAN", "program": "dft", "energy_above_hull_meV_per_atom": 87, "magnetic_order": "ferromagnetic"}, "notes_on_the_results": {"notes": ["At Ru the calculation gives a contact hyperfine field of −2.7 T, counted as positive along the crystal's net spin moment.", "The remaining notes are on the crystal's structure and ground state.", "Started from a learned potential's guess instead, DFT relaxes the crystal into another form, with space group C2/m and 31.74 Å³ per atom, which is 14 meV per atom lower, and which the energy above the hull doesn't count.", "DFT often gives a metal weak moments that the real one lacks, so this one's may not be real."]}, "run_times": {"this_property": ["r²SCAN single point with electric field gradients (11 atoms, 576 k-points, spin-polarised): 6.5 min on 16 vCPUs (Intel Xeon).", "r²SCAN single point with electric field gradients on a coarser k-mesh as a check (11 atoms, 270 k-points, spin-polarised): 4.0 min on 16 vCPUs (Intel Xeon).", "Together these used 2.8 vCPU-hours."]}}